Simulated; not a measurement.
{"formula": "CsTmCdTe3", "space_group": "Cmcm", "property": "lattice thermal conductivity", "of": {"temperature_K": 600}, "method": {"name": "the phonons' Boltzmann equation with three-phonon, four-phonon and isotope scattering, and wave-like tunnelling between branches, on forces from r²SCAN+rVV10", "program": "Our DFT code, phono3py 4.13 and FourPhonon 1.3, with our own scripts for the force constants", "known_error": "In our tests near 300 K, some in PBEsol, crystals that were too anharmonic for this method or had imaginary modes came out at 0.3 to 4 times the measured value."}, "notes": ["An element's sites are numbered in the order in which the structure lists them.", "Wavevectors q are in the reciprocal axes of the conventional cell. After ≡ comes the shortest equivalent one.", "Our tests of these vibrations against measurement had no crystal with a partly filled 4f shell in the core.", "The values leave out spin–orbit coupling.", "The remaining notes are on the crystal's structure and ground state.", "Tm is calculated as trivalent, with its 4f electrons held in the core, so their moment and levels are left out. Its PAW file is pslibrary's, regenerated with an added f projector that was set by agreement with VASP.", "Tm's empty 4f level may really lie below the conduction band, and narrow the gap.", "The gap in r²SCAN+rVV10 is typically 20 to 30% too narrow, by our tests.", "With spin–orbit coupling a gap in r²SCAN+rVV10 is usually too narrow, so it needn't be nearer the real one than the gap without.", "The ground state's values with spin–orbit coupling are our DFT code's without it, plus the changes that VASP finds in r²SCAN, since our DFT code can't add it with our PAW files that hold 4f electrons in the core."], "caution": "Some of these results are doubtful; see the notes after them.", "values": {"conductivity_W_per_m_K": null}, "structure": {"cell": {"a": 4.453, "b": 16.736, "c": 11.683}, "sites": [["Cs", "4c", 0, 0.2509, 0.25], ["Tm", "4a", 0, 0, 0], ["Cd", "4c", 0, 0.5418, 0.25], ["Te", "4c", 0, 0.9363, 0.25], ["Te", "8f", 0, 0.3766, 0.5427]], "relaxed_in": "r²SCAN+rVV10", "starting_structure": "a measured one from the Crystallography Open Database"}, "ground_state": {"method": "r²SCAN+rVV10", "program": "our DFT code", "energy_above_hull_meV_per_atom": 0, "magnetic_order_without_4f_moments": "none"}, "notes_on_the_results": {"notes": ["The conductivity isn't settled, since in displacements as large as thermal motion's at 600 K the cubic forces are 31.1% of the harmonic ones, and we trust force constants of the lattice at rest only up to 30%. Its phonons' widths are on average 4.8% of their frequencies. The fitted force constants give no imaginary phonon.", "The solution itself came to 0.55 W/(m K), as a mean over directions. That and the figures below may be far off, and count as no values. In our tests, crystals that were too anharmonic mostly came out at 0.4 to 0.9 times their measured conductivities, but CuI at 4 times. The force constants were fitted to the forces in 118 randomly displaced supercells, with Born charges found by perturbation theory in our DFT code with r²SCAN.", "By direction, the solution came to 0.80 W/(m K) along a, 0.26 along b and 0.61 along c.", "The heat capacity is 1.14 MJ/(m³ K). In displacements as large as classical thermal motion's, the cubic forces are 31% of the harmonic ones. The strongest bonds set that figure, which says little of a loosely held atom. Over all the modes, most of which carry little heat, the phonons' widths are on average 4.8% of their frequencies. Four-phonon collisions make 21% of the scattering of those that carry the heat.", "Half of the heat is carried by phonons below 30 cm⁻¹, and nine tenths below 77, in a spectrum that reaches 177. Half is carried by free paths of over 7.3 nm, in modes that hold 2.2% of the heat capacity. Half is carried by phonons that are faster than 1.3 km/s, and half by those that live longer than 5.5 ps. These medians follow whichever modes still carry the heat, so more scattering can raise them. Those figures are of the mean over directions. In the worst one, half of the heat is carried by modes that hold 0.62% of the heat capacity, and the carriers' velocities have a median component that way of 0.71 km/s, and their lifetimes a median of 7.1 ps. In the best, those are 1.5%, 1.1 km/s and 5.5 ps.", "By frequency, in steps of 20 cm⁻¹ from zero, the shares of the heat are 28, 41, 16, 7, 2 and 3%, with 4% above 120. By branch, counted from the lowest at each wavevector, the first 6 carry 16, 20, 22, 8, 7 and 2%, and the other 30 together 25%.", "These are the 8 modes with the largest shares of the heat on this mesh of 750 wavevectors, each with its number of equivalent wavevectors, its frequency, speed and lifetime, and their joint share: branch 3 at q = (1/15, 0, 0), ×2, 15 cm⁻¹, 2.9 km/s, 46 ps, 4.0%; branch 3 at q = (1/15, 0, 1/5), ×4, 23 cm⁻¹, 2.8 km/s, 11 ps, 1.6%; branch 3 at q = (1/15, 1/5, 1/5), ×8, 24 cm⁻¹, 2.7 km/s, 6.7 ps, 1.6%; branch 2 at q = (0, 0, 1/5), ×2, 10 cm⁻¹, 1.7 km/s, 44 ps, 1.6%; branch 3 at q = (0, 1/5, 1/5), ×4, 20 cm⁻¹, 2.9 km/s, 9.0 ps, 1.4%; branch 3 at q = (1/15, 1/5, 0), ×4, 17 cm⁻¹, 2.7 km/s, 11 ps, 1.4%; branch 3 at q = (0, 0, 1/5), ×2, 18 cm⁻¹, 3.0 km/s, 12 ps, 1.4%; branch 2 at q = (1/15, 0, 0), ×2, 9 cm⁻¹, 1.7 km/s, 42 ps, 1.3%. The modes nearest Γ also stand for the longer waves that the mesh misses, so their shares, and those of the lowest frequencies, depend on the mesh. The four-phonon rates are sampled at random, so the lifetime and share of a mode that is scattered mostly that way can be far off.", "It would be 26% higher without four-phonon scattering, the same with one isotope of each element, and the same by relaxation times, which treat every collision as resisting the flow. Tunnelling between modes gives 17% of it, or 0.10 W/(m K), which is left out of the shares of the heat above. Our own correction for the longest sound waves, which phono3py's mesh samples poorly, gives 8% of the conductivity. In grains of 100 nm, whose walls scatter every phonon, it is 0.49 W/(m K), or 89% as much. That includes 0.10 W/(m K) of tunnelling, which was calculated again with the walls' scattering added to the modes' widths. Of the heat in those grains, tunnelling aside, half is carried below 32 cm⁻¹ and nine tenths below 84, and the lowest three branches carry 53%. With tunnelling, the conductivity within such a grain is 0.70 W/(m K) along a, 0.23 along b and 0.55 along c. Tunnelling isn't calculated again for the mean values without four-phonon scattering and with one isotope of each element, but is held at 0.10 W/(m K).", "By the fitted force constants, the lowest optical mode at Γ is 31 cm⁻¹, with 41% of its kinetic energy on Te (32% on Te2), 32% on Tm and 26% on Cs; and the lowest mode of the waves that double the cell, at the zone-boundary point q = (1, 0, 0) ≡ (0, 1, 0), is 18 cm⁻¹, moving the atoms mostly along c, with 52% of its kinetic energy on Te (28% on Te2 and 24% on Te1), 32% on Tm and 15% on Cd. Under 40 cm⁻¹ the fit can be off by tens of cm⁻¹, and can hide a weak instability. A mode can be low because its atoms are heavy, so these shares needn't show which atom is held most loosely.", "At 600 K its phonons are strongly damped. Heat then also shifts their frequencies, which is left out, and can change the value by a third or more. The 4f levels of Tm, which scatter phonons and hold heat in a real crystal, are left out.", "A separate calculation of its harmonic spectrum, by frozen waves, found no imaginary mode at its own wavevectors.", "The remaining notes are on the crystal's structure and ground state.", "The ground state's band edges weren't searched for again with spin–orbit coupling, so its gap with that may be too wide."]}, "run_times": {"this_property": ["Drawing of randomly displaced supercells: 2 s on 4 vCPUs (Intel Xeon).", "Our DFT code, r²SCAN+rVV10 single point, 122 runs: from 14 s (36 atoms, 8 k-points) to 57 s (60 atoms, 12 k-points) on 16 vCPUs, summing to 47 min.", "Our DFT code, r²SCAN DFPT permittivity and Born charges with their ground state (12 atoms, 48 k-points, 256-point k-mesh for the field's response in a reduced basis): 3.6 min on 16 vCPUs (AMD EPYC).", "phono3py and FourPhonon, phonon Boltzmann transport with three-phonon scattering and randomly sampled four-phonon processes, after a fit of force constants to given forces (12 atoms, 750 three-phonon q-points): 4.4 min on 16 vCPUs (Intel Xeon).", "Together these used 15 vCPU-hours."]}}